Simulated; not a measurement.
{"formula": "NaLiSi2O5·2H2O", "space_group": "C2/c", "property": "Bader charges", "method": {"name": "r²SCAN, with Bader's analysis of the density", "program": "our DFT code", "known_error": "In our tests on over 100 crystals, our DFT code's and VASP's mean charges of an element differed by 0.01 e in the median, and by about 0.3 e at most, in perchlorates, where our DFT code's match a calculation with all the electrons."}, "notes": ["Sites are numbered by element in the order of the structure's list, and are given only where an element's atoms differ by 0.05 e or more.", "A Bader charge is not an oxidation state: in a salt it's usually smaller, and in an alloy it also counts how the atoms share the space.", "Our own script averages the atoms' charges, and gives any maximum of the density on a bond between two like atoms of a non-metal or metalloid to those atoms.", "The remaining notes are on the crystal's structure and ground state.", "The gap in r²SCAN is typically 20 to 30% too narrow, by our tests."], "values": {"mean_charges_e": {"Na": 0.9, "Li": 0.9, "H": 0.61, "Si": 3.33, "O": -1.56}, "charges_of_unlike_sites_e": {"O1": -1.7, "O2": -1.66, "O3": -1.26, "O4": -1.69}, "mean_basin_volumes_Å3": {"Na": 8.6, "Li": 3.1, "H": 1.9, "Si": 2.8, "O": 17.6}}, "structure": {"cell": {"a": 14.35, "b": 8.283, "c": 5.031, "beta": 97.24}, "sites": [["Na", "4e", 0, 0.6416, 0.25], ["Li", "4e", 0, 0.0079, 0.25], ["H", "8f", 0.0847, 0.3051, 0.2692], ["H", "8f", 0.1566, 0.3967, 0.4733], ["Si", "8f", 0.1862, 0.0977, 0.0606], ["O", "4c", 0.25, 0.25, 0], ["O", "8f", 0.0761, 0.1299, 0.0131], ["O", "8f", 0.0905, 0.3916, 0.4021], ["O", "8f", 0.2199, 0.0498, 0.3754]], "relaxed_in": "r²SCAN", "starting_structure": "a measured one from the Crystallography Open Database"}, "ground_state": {"method": "r²SCAN", "program": "our DFT code", "energy_above_hull_meV_per_atom": 0, "magnetic_order": "none"}, "run_times": {"this_property": ["Our DFT code, r²SCAN single point with Bader charges (30 atoms, 144 k-points): 13 s on 16 vCPUs (AMD EPYC)."]}}